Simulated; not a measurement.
{"formula": "CaZn2Al3", "space_group": "P6/mmm", "property": "Bader charges", "method": {"name": "r²SCAN, with Bader's analysis of the density", "program": "our DFT code", "known_error": "In our tests on over 100 crystals, our DFT code's and VASP's mean charges of an element differed by 0.01 e in the median, and by about 0.3 e at most, in perchlorates, where our DFT code's match a calculation with all the electrons."}, "notes": ["A Bader charge is not an oxidation state: in a salt it's usually smaller, and in an alloy it also counts how the atoms share the space.", "Our own script averages the atoms' charges, and gives any maximum of the density on a bond between two like atoms of a non-metal or metalloid to those atoms.", "Electrons between the atoms, as in an electride, count as an atom's unless the density has a maximum there."], "values": {"mean_charges_e": {"Ca": 1.37, "Zn": -1.19, "Al": 0.34}, "mean_basin_volumes_Å3": {"Ca": 14.7, "Zn": 22.1, "Al": 17.6}}, "structure": {"cell": {"a": 5.554, "c": 4.178}, "sites": [["Ca", "1a", 0, 0, 0], ["Zn", "2c", "1/3", "2/3", 0], ["Al", "3g", 0.5, 0, 0.5]], "relaxed_in": "r²SCAN", "starting_structure": "a calculated one from the Alexandria database"}, "ground_state": {"method": "r²SCAN", "program": "our DFT code", "energy_above_hull_meV_per_atom": 63, "magnetic_order": "none"}, "run_times": {"this_property": ["Our DFT code, r²SCAN single point with Bader charges (6 atoms, 972 k-points): 12 s on 4 vCPUs (AMD EPYC)."]}}